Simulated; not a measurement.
{"formula": "AgCd2GaS4", "space_group": "Pmn2_1", "property": "vacancy", "of": {"defect": "S vacancy", "site": ["S", "2a", 0, 0.8201, 0.1557], "charge": 0}, "method": {"name": "r²SCAN supercell, relaxed in a fixed cell", "program": "dft", "known_error": "In 25 pure metals the vacancy's energy was 0.3 eV from the measured one on average and up to 1.1 eV off, and five vacancies other than O's in compounds with a gap were 0.2 to 1.1 eV too low; no alloy or metallic compound was checked, and of magnetic compounds only two oxides, whose O vacancies were 0.3 and 0.9 eV too high."}, "notes": ["It is in a supercell of 64 atoms that repeats every 12.6 Å.", "In the compound the chemical potential of S is at most its element's, and wherever it is lower, the vacancy costs less by as much.", "Only the neutral defect was calculated, though in a crystal with a gap a charged one may cost less.", "An element's sites are numbered in the order in which the structure lists them.", "The remaining notes are on the crystal's structure and ground state.", "r²SCAN puts Cu's and Ag's filled d levels too high, so such a compound's gap is typically 0.6 to 1.1 eV too narrow, and can close."], "structure": {"cell": {"a": 8.178, "b": 6.926, "c": 6.631}, "sites": [["Ag", "2a", 0, 0.1596, 0], ["Cd", "4b", 0.2472, 0.3239, 0.496], ["Ga", "2a", 0, 0.8228, 0.4998], ["S", "2a", 0, 0.1338, 0.6146], ["S", "2a", 0, 0.8201, 0.1557], ["S", "4b", 0.2324, 0.6749, 0.6125]], "relaxed_in": "r²SCAN", "starting_structure": "a measured one from the Crystallography Open Database"}, "values": {"formation_energy_with_its_atom_put_in_its_element_eV": 2.62, "the_same_with_no_atom_moved_eV": 3.68, "element_as": "orthorhombic S₈ (space group Fddd)", "change_of_net_moment_muB": 0.0}, "ground_state": {"method": "r²SCAN", "program": "dft", "energy_above_hull_meV_per_atom": 0, "magnetic_order": "none"}, "notes_on_the_results": {"notes": ["Of the sites that DFT relaxed, the cheapest is S2.", "Relaxing moves the nearest atoms: 1 Ga by 0.31 Å inwards; 2 Cd by 0.31 Å inwards on average; 1 Ag by 1.15 Å inwards. The distances that shorten by 0.4 Å or more, to under 3.6 Å, are 2 Ag–Cd from 3.94 to 2.87 Å, 1 Ag–Ga from 4.05 to 2.74 Å, 2 Cd–Ga from 4.06 to 3.57 Å and 1 Ag–S from 4.08 to 3.57 Å.", "The crystal's gap in r²SCAN is 1.59 eV, and the vacancy leaves no level deep in it, and no free electrons or holes. Its filled levels lie in the valence band or near it, so any electrons that it frees lie that low, which doesn't rule out a deep donor.", "A learned potential (PET-OMat) gave DFT its first guesses, and found no other low minimum by pushing the atoms around this vacancy. From the undistorted crystal, DFT reached the same energy. Also relaxed: S1 from a pushed guess, 0.18 eV higher (its largest move is Ag's 1.20 Å and its shortest new contact is Ag–Ga at 2.77 Å); S3 from a pushed guess, 0.20 eV higher (its largest move is Ag's 1.35 Å and its shortest new contact is Ag–Ga at 2.71 Å); S3 from its first guess, 0.35 eV higher (its largest move is Cd's 0.62 Å and its shortest new contact is Cd–Cd at 3.11 Å); S1 from its first guess, 0.37 eV higher."]}, "run_times": {"this_property": ["The learned potential PET-OMat, relaxations of a supercell with a vacancy (63 atoms, 3 defect positions): 51 s on 16 vCPUs (Intel Xeon).", "r²SCAN relaxation in a fixed cell, 9 runs (4 k-points): from 24 s (63 atoms, 4 steps) to 65 s (63 atoms, 12 steps) on 16 vCPUs, summing to 6.5 min.", "r²SCAN single point, 18 runs (63 atoms): from 18 s (4 k-points) to 46 s (4 k-points, spin-polarised) on 16 vCPUs (AMD EPYC), summing to 11 min.", "r²SCAN single point, 4 runs: from 10 s (16 atoms, 16 k-points) to 55 s (63 atoms, 4 k-points) on 4 vCPUs (AMD EPYC), summing to 2.3 min.", "Together these used 5.0 vCPU-hours.", "Its runs, timed or not, include those on the perfect crystal, but not any shared ones behind its element's energy."]}}